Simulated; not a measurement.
{"formula": "Tm4O4(BO3)Cl", "space_group": "P2_1/c", "property": "Bader charges", "method": {"name": "r²SCAN, with Bader's analysis of the density", "program": "our DFT code", "known_error": "In our tests on ten compounds of lanthanides with 4f in the core, our DFT code's charge on the lanthanide was 0.03 to 0.08 e higher than VASP's, and no other element's differed by more."}, "notes": ["Sites are numbered by element in the order of the structure's list, and are given only where an element's atoms differ by 0.05 e or more.", "A Bader charge is not an oxidation state: in a salt it's usually smaller, and in an alloy it also counts how the atoms share the space.", "Our own script averages the atoms' charges, and gives any maximum of the density on a bond between two like atoms of a non-metal or metalloid to those atoms.", "The remaining notes are on the crystal's structure and ground state.", "Tm is calculated as trivalent, with its 4f electrons held in the core, so their moment and levels are left out. Its PAW file is pslibrary's, regenerated with an added f projector that was set by agreement with VASP.", "Tm's empty 4f level may really lie below the conduction band, and narrow the gap.", "The gap in r²SCAN is usually too narrow, unless a real 4f level lies inside it."], "structure": {"cell": {"a": 8.403, "b": 7.875, "c": 11.953, "beta": 118.92}, "sites": [["Tm", "4e", 0.0677, 0.1403, 0.4184], ["Tm", "4e", 0.0722, 0.6169, 0.4067], ["Tm", "4e", 0.295, 0.1239, 0.7768], ["Tm", "4e", 0.3178, 0.6147, 0.7778], ["B", "4e", 0.3701, 0.1317, 0.0859], ["O", "4e", 0.04, 0.1226, 0.5971], ["O", "4e", 0.0765, 0.6205, 0.5928], ["O", "4e", 0.1809, 0.1176, 0.2825], ["O", "4e", 0.1874, 0.6374, 0.2716], ["O", "4e", 0.2705, 0.1091, 0.9559], ["O", "4e", 0.3869, 0.2072, 0.6334], ["O", "4e", 0.4415, 0.5022, 0.6674], ["Cl", "4e", 0.3802, 0.6552, 0.0293]], "relaxed_in": "r²SCAN", "starting_structure": "a calculated one from the Materials Project"}, "values": {"mean_charges_e": {"Tm": 2.21, "B": 2.42, "O": -1.49, "Cl": -0.8}, "charges_of_unlike_sites_e": {"O1": -1.43, "O2": -1.41, "O3": -1.43, "O4": -1.43, "O5": -1.58, "O6": -1.58, "O7": -1.57}, "mean_basin_volumes_Å3": {"Tm": 12.5, "B": 1.5, "O": 13.6, "Cl": 26.3}}, "ground_state": {"method": "r²SCAN", "program": "our DFT code", "energy_above_hull_meV_per_atom": 2, "magnetic_order_without_4f_moments": "none"}, "run_times": {"this_property": ["Our DFT code, r²SCAN single point with Bader charges (52 atoms, 60 k-points): 61 s on 16 vCPUs (AMD EPYC)."]}}